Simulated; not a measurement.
{"formula": "CuCoF6", "space_group": "C2/m", "property": "magnetic ground state among collinear orders", "method": {"name": "r²SCAN+U+rVV10 (U = 2.3 eV on Co)", "program": "dft", "known_error": "On oxides and halides with a U in our tests, it told rightly whether a magnet has a net moment or is an antiferromagnet in 158 of 184, missed measured ordered moments by 0.3 μB on average, and gave an order to 10 of 11 that really have none. Its competing phases and elements may have used one too. Put on one zero, their energies agreed within 0.13 meV per atom in nine of ten, but about one magnetic run in fifty ended in another state."}, "notes": ["The moments are spins alone, and a site's is that within a sphere whose radius is about 0.4 of its atom's shortest bond.", "A label such as F1 counts that element's sites, in the structure's order."], "caution": "Some of these results are doubtful; see the notes after them.", "structure": {"cell": {"a": 4.755, "b": 8.214, "c": 4.751, "beta": 103.58}, "sites": [["Cu", "2a", 0, 0, 0], ["Co", "2d", 0, 0.5, 0.5], ["F", "4i", 0.2569, 0, 0.7501], ["F", "8j", 0.2589, 0.3502, 0.7534]], "relaxed_in": "r²SCAN+U+rVV10 (U = 2.3 eV on Co)", "starting_structure": "a calculated one from the Alexandria database"}, "values": {"magnetic_order": "antiferromagnetic", "kind_of_order_is_decided_in_this_method": true, "net_moment_μB_per_formula_unit": 0.0, "site_moments_μB": {"Cu": [1.17, -1.17], "Co": [3.07, -3.07], "F1": [0.04, -0.04], "F2": [0.22, -0.22]}, "list_of_orders": [{"order": "the ground state's order (spins opposed in none of the Co–Cu pairs at 2.95 Å, all at 3.75 Å and half at 4.75 Å)", "energy_meV_per_magnetic_atom": -142}, {"order": "Co opposed to Cu (spins opposed in all of the Co–Cu pairs at 2.95 Å, all at 3.75 Å and all at 4.75 Å)", "energy_meV_per_magnetic_atom": -115}, {"order": "spins opposed in all of the Co–Cu pairs at 2.95 Å, all at 3.75 Å and none at 4.75 Å", "energy_meV_per_magnetic_atom": -115}, {"order": "spins opposed in half of the Co–Cu pairs at 2.95 Å, half at 3.75 Å and half at 4.75 Å", "energy_meV_per_magnetic_atom": -67}, {"order": "parallel spins", "energy_meV_per_magnetic_atom": 0}]}, "ground_state": {"method": "r²SCAN+U+rVV10", "program": "dft", "energy_above_hull_meV_per_atom": 44}, "notes_on_the_results": {"notes": ["By their coarse meshes of k-points, the list's energies can be several meV off.", "Another structure of this formula, one from Alexandria in space group R-3, lies 19 meV per atom below the crystal.", "Spins are parallel out to 2.94 Å, and opposed in all of the Co–Cu pairs at 3.73 Å and in half at 4.74 Å. The spins form alternating (1 1 −1) layers, 3.4 Å apart. The pairs that F bridges at over 140° are Co–F–Cu at 3.73 Å (179°), all opposed.", "This is the lowest state found from ten collinear starts. The list's distances and energies, per Cu or Co atom, are from rougher runs with fewer k-points, on the structure relaxed from parallel spins. With the two compared states relaxed and with the full k-points, this state lies 144 meV per Cu or Co atom below parallel spins. The list leaves out further states, from −0.3 up.", "The electrons with a U may settle in several states, and this is the lowest that a search found in this cell.", "The crystal has moments on Cu, which has no U, and in our tests on such compounds the gap in r²SCAN+U+rVV10 was typically a third of HSE06's."]}}